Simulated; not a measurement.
{"formula": "Y2CBr2", "space_group": "R-3m", "property": "large polarons", "method": {"name": "r²SCAN+rVV10, by Fröhlich's model and Feynman's solution of it, from the band masses, the Born charges and the vibrations at Γ, with the response to a field in r²SCAN", "program": "dft", "known_error": "In our tests on six simple semiconductors and halides, the electrons' coupling lay within 20% of the value that follows from measurements in five (listed by Devreese, arXiv:cond-mat/0004497) and was half of it in CuCl (whose measured phonon we took from memory), and holes, edges of d or f bands and compounds of Pb, Bi or Po weren't tested."}, "notes": ["Spin–orbit coupling is left out. Where an edge is made of the levels of Br, other than s levels, it can change that carrier's mass severalfold, and the other values change with the mass.", "Masses are in electron masses, at the polar phonons' energy from each band edge, and α is the Fröhlich coupling. The model leaves out short-range forces, which can trap a carrier whatever its α.", "Here k is in the reciprocal vectors of the cell that is given.", "The remaining notes are on the crystal's structure and ground state.", "The gap in r²SCAN+rVV10 is typically 20 to 30% too narrow, by our tests."], "caution": "Some of these results are doubtful; see the notes after them.", "structure": {"cell": {"a": 3.75, "c": 29.093}, "sites": [["Y", "6c", 0, 0, 0.3791], ["C", "3a", 0, 0, 0], ["Br", "6c", 0, 0, 0.2216]], "relaxed_in": "r²SCAN+rVV10", "starting_structure": "a calculated one from the Materials Cloud three-dimensional crystals database, as copied in the data set Massive Atomic Diversity"}, "values": {"electron_frohlich_coupling": 1.63, "electron_polaron_binding_meV": 74, "electron_polaron_mass_m_e": 0.85, "hole_frohlich_coupling": null, "hole_polaron_binding_meV": null, "hole_polaron_mass_m_e": null, "mean_longitudinal_polar_phonon_meV": 46}, "ground_state": {"method": "r²SCAN+rVV10", "program": "dft", "energy_above_hull_meV_per_atom": 0, "magnetic_order": "none"}, "notes_on_the_results": {"notes": ["ε∞ is 6.72 and ε₀ is 24.6, and 1/ε∞ − 1/ε₀, as a mean over directions, is 0.103. The longitudinal polar modes that screen most lie between 17 and 66 meV. One mean stands for them only roughly.", "Electrons, at the zone-boundary point k = (0.5, 0, 0.5): the conductivity mass is 0.54, and α uses ⟨√m⟩² = 0.80. Summed over the polar modes, α is 1.63, and with a mean phonon of 45 meV the length √(ħ/2mω) is 10.4 Å. The polaron is bound by 74.1 meV, and its mass is 0.85. With the band's anisotropy, the coupling is taken to add to the polaron's mass as α = 2.30 would in a round band. By direction and band, the masses run from about 0.24 to 7.5 or more, so one mass stands for them only roughly.", "Holes, at Γ: the conductivity mass is 2.0, and α uses ⟨√m⟩² = 2.0, over 2 bands. Summed over the polar modes, α is 2.60, and with a mean phonon of 45 meV the length √(ħ/2mω) is 6.5 Å. The polaron is bound by 120 meV, and its mass is 4.0. With the band's anisotropy, the coupling is taken to add to the polaron's mass as α = 3.26 would in a round band. The bands' mixing, which is left out, would make the polaron heavier. By direction and band, the masses run from about 0.40 to 14 or more, so one mass stands for them only roughly. None of these numbers for the holes counts as a value, since in r²SCAN+rVV10 another valley at the zone-boundary point k = (0.5, 0, 0.5), or a flat stretch of the band, lies within 0.05 eV of their edge, and the model leaves that out.", "With so narrow a calculated gap, ε∞ and a light band's mass can be far off, and the polarons' values with them."]}, "run_times": {"this_property": ["r²SCAN+rVV10 finite-difference Γ-point phonons with their ground state (5 atoms, 242 k-points): 17 s on 16 vCPUs (AMD EPYC).", "r²SCAN DFPT permittivity and Born charges with their ground state (5 atoms, 242 k-points, further k-points of its own for the field's response): 29 s on 16 vCPUs (AMD EPYC).", "r²SCAN+rVV10 single point with band energies, 4 runs (5 atoms, 100 k-points): from 5 s (bands at 18 k-points) to 9 s (bands at 98 k-points) on 4 vCPUs (AMD EPYC), summing to 28 s.", "Together these used 14 vCPU-minutes."]}}